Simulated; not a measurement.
{"formula": "C14H13N5O5", "space_group": "P-1", "property": "point defect", "of": {"defect": "N vacancy", "site_is_one_of": [["N", "2i", 0.0202, 0.7852, 0.5514], ["N", "2i", 0.0481, 0.6409, 0.3539], ["N", "2i", 0.0901, 0.6784, 0.4281], ["N", "2i", 0.2063, 0.0664, 0.3147], ["N", "2i", 0.4264, 0.3278, 0.0521]]}, "method": {"name": "r²SCAN+rVV10 supercell at one k-point, searched from several starting structures in PBEsol, corrected for its size, and set against HSE06's band edges", "program": "VASP 6.6.1, with our DFT code for the band edges and the permittivity, and pydefect 0.10.1 for the correction", "known_error": "Seven anion vacancies' levels were 0.6 eV from measured ones on average; formation energies were 0.5 eV off for Schottky and Frenkel pairs, nearly all in halides, and a like calculation of neutral oxygen vacancies was 0.8 eV off."}, "notes": ["Only the nearest neighbours are listed, so longer bonds may be left out."], "caution": "Some of these results are doubtful; see the notes after them.", "values": {"stable_charges": null, "transition_levels": null, "formation_energy_with_fermi_level_at_valence_band_top_eV": null, "formation_energy_with_fermi_level_in_mid_gap_eV": null}, "structure": {"cell": {"a": 5.814, "b": 7.672, "c": 16.149, "alpha": 82.38, "beta": 81.01, "gamma": 86.44}, "sites": [["C", "2i", 0.0386, 0.4538, 0.1149], ["C", "2i", 0.0309, 0.4839, 0.807], ["C", "2i", 0.0707, 0.2212, 0.5222], ["C", "2i", 0.1015, 0.9716, 0.1008], ["C", "2i", 0.1086, 0.0574, 0.2458], ["C", "2i", 0.1638, 0.5025, 0.2333], ["C", "2i", 0.2074, 0.5481, 0.312], ["C", "2i", 0.2184, 0.9768, 0.1768], ["C", "2i", 0.2306, 0.6957, 0.5524], ["C", "2i", 0.2702, 0.4042, 0.1132], ["C", "2i", 0.2946, 0.6253, 0.4679], ["C", "2i", 0.4195, 0.9938, 0.319], ["C", "2i", 0.4413, 0.9012, 0.1822], ["C", "2i", 0.458, 0.0918, 0.7459], ["H", "2i", 0.0645, 0.8803, 0.7543], ["H", "2i", 0.0425, 0.9307, 0.9016], ["H", "2i", 0.0679, 0.5584, 0.9327], ["H", "2i", 0.071, 0.1539, 0.3956], ["H", "2i", 0.0316, 0.8422, 0.1014], ["H", "2i", 0.225, -0.0063, 0.0426], ["H", "2i", 0.2029, 0.4383, 0.7813], ["H", "2i", 0.2862, 0.1503, 0.7392], ["H", "2i", 0.3245, 0.4825, 0.4751], ["H", "2i", 0.3726, 0.5014, 0.3328], ["H", "2i", 0.4523, 0.6858, 0.4325], ["H", "2i", 0.4933, 0.0059, 0.3755], ["H", "2i", 0.4667, 0.1624, 0.8703], ["O", "2i", 0.255, 0.1566, 0.5399], ["O", "2i", 0.3491, 0.4315, 0.1845], ["O", "2i", 0.3592, 0.322, 0.9832], ["O", "2i", 0.3431, 0.6752, 0.6106], ["O", "2i", 0.381, 0.7292, 0.931], ["N", "2i", 0.0202, 0.7852, 0.5514], ["N", "2i", 0.0481, 0.6409, 0.3539], ["N", "2i", 0.0901, 0.6784, 0.4281], ["N", "2i", 0.2063, 0.0664, 0.3147], ["N", "2i", 0.4264, 0.3278, 0.0521]], "relaxed_in": "r²SCAN+rVV10", "starting_structure": "a measured one from the Crystallography Open Database"}, "ground_state": {"method": "r²SCAN+rVV10", "program": "our DFT code", "energy_above_hull_meV_per_atom": 346, "magnetic_order": "none"}, "notes_on_the_results": {"notes": ["Charges from +3 to −1 were calculated, in a supercell of 148 atoms whose images lie 9.3 Å apart. There, at one mean-value k-point, away from Γ, VASP relaxed 17 defect structures with PBEsol, and then, with r²SCAN+rVV10, the best at each charge that the defect held. A relaxation stops, often at its first step in the second functional, once it is predicted to gain under 4 meV more in the first or 8 meV in the second, and that gain is counted. One that runs out of steps may have up to 50 meV left. The size correction (after Kumagai and Oba) uses a static permittivity of 2.7 to 6.2 by axis. Of the five sites that N has, only three were calculated.", "The band edges are HSE06's, by our DFT code, 2.6 eV apart. Aligned by the mean electrostatic potential, HSE06's valence-band top lies 0.33 eV below r²SCAN+rVV10's, and its conduction-band bottom 0.33 eV above r²SCAN+rVV10's, whose gap is 1.91 eV with the supercell's settings. Unless it is said below, a deep level stays put while those edges move, so its depth changes by that edge's shift.", "The defect's levels aren't settled, since at a charge of +3, +2, 0 and −1 the whole cell rearranged. Started from the same rearrangement, the perfect supercell gains nothing that matters in PBEsol, so the rearrangement is the defect's own, and reaches too far for this cell.", "The study goes on without counting those runs of the defect, so none of the numbers below is settled. That leaves no calculated state at a charge of +3, +2 and 0, though one there may be stable. It may lie far lower, so any formation energy below may be far too high, and any charge beyond those that were calculated is a guess. As the Fermi level rises through the gap, the defect's charge goes from +1 to 0. (+1/0) isn't settled: at a charge of 0, a state that holds its electron may be missing. It isn't known whether the defect can turn negative.", "At a charge of +1, one O atom nearby moves 1.5 Å, and then has 1 C at 1.22 Å, while 2 other O atoms move 0.7 to 0.8 Å, and 3 atoms have between them formed 2 C–N bonds of 1.45 to 1.50 Å.", "Formation energy, not settled: 0.13 eV with the Fermi level in mid-gap (−1.15 eV at the valence-band top and 1.17 eV or less at the conduction-band bottom), with a chemical potential, counted from the element at 0 K, of −0.03 eV for N, in equilibrium with elemental C, solid C₃H₃O₃N₃ from the Materials Project, solid NH₄CH₂O₂N from the Materials Project and solid NH₄HCO₃ from the Materials Project. By these energies the crystal can't form from H₂, N₂ and O₂ at 1000 K and 1 bar (−0.71 eV for H, −1.03 eV for N and −1.10 eV for O), so, of the growths that its competing phases allow, the one that needs the least of those gases is taken, whether or not it is the best. Where the energy is below zero, the defect would form until it had moved the Fermi level. These energies put the crystal 345 meV per atom above its competing phases of other formulas, so it is taken as level with them, which narrows the chemical potentials' range or fixes them.", "At a charge of +3, +2 and −1 at least one starting structure didn't settle, or rearranged the whole cell, and is left out. It didn't settle on every site, so a lower one may have been missed.", "These further numbers aren't settled. A state at a charge of 0 isn't counted, since the whole cell rearranged. If it is counted, then by r²SCAN+rVV10's own states, at +1, 0 and −1, (+1/0) lies 0.90 eV below the conduction-band bottom. A carrier in a wide orbital is counted from its band edge there, and moves with it from r²SCAN to HSE06. The energy of so spread an electron depends on the cell. At its one k-point, the perfect crystal's lowest empty level lies 0.00 eV above the conduction-band bottom.", "The remaining notes are on the crystal's structure and ground state.", "Its volume ends 5% smaller than in the measured structure from which it began. The calculation leaves out thermal and zero-point expansion.", "In our tests on crystals of molecules, so narrow a gap in r²SCAN+rVV10 was typically 25 to 40% narrower than HSE06's, which may itself be too narrow."]}, "run_times": {"this_property": ["Our DFT code, r²SCAN single point, 2 runs (74 atoms): 9 s (18 k-points) and 33 s (60 k-points) on 16 vCPUs (AMD EPYC).", "Our DFT code, r²SCAN single point with band energies, 3 runs (74 atoms): from 17 s (32 k-points, bands at 4 k-points) to 26 s (18 k-points, bands at 72 k-points) on 16 vCPUs (AMD EPYC), summing to 65 s.", "Our DFT code, HSE06 single point with band energies (74 atoms, 18 k-points, bands at 3 k-points): 6.3 min on 32 vCPUs (AMD EPYC).", "Our DFT code, r²SCAN DFPT Γ-point phonons, permittivity and Born charges with their ground state (74 atoms, 24 k-points, further k-points of its own for the field's response): 3.7 min on 16 vCPUs (AMD EPYC).", "pydefect, finite-size charge corrections, 17 runs: 2 to 4 s each on 4 vCPUs, summing to 51 s.", "Its runs, timed or not, include those on the perfect crystal, and any on an element, but not those behind its hull of competing phases."]}}